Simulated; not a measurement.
{"formula": "Ba2DySbO6", "space_group": "Fm-3m", "property": "lattice thermal conductivity", "of": {"temperature_K": 300}, "method": {"name": "the phonons' Boltzmann equation by relaxation times, with three-phonon and isotope scattering, and wave-like tunnelling between branches, on forces from r²SCAN", "program": "Our DFT code and phono3py 4.13, with our own scripts for the force constants", "known_error": "In our tests near 300 K, some in PBEsol, crystals that were too anharmonic for this method or had imaginary modes came out at 0.3 to 4 times the measured value."}, "notes": ["The 4f levels that are held in the core, which scatter phonons in a real crystal, are left out.", "Our tests of these vibrations against measurement had no crystal with a partly filled 4f shell in the core.", "The values leave out spin–orbit coupling.", "The remaining notes are on the crystal's structure and ground state.", "Dy is calculated as trivalent, with its 4f electrons held in the core, so their moment and levels are left out. Its PAW file is pslibrary's, regenerated with an added f projector that was set by agreement with VASP.", "The gap in r²SCAN is usually too narrow, but the 4f levels that are left out, above all Pr's and Tb's, can really lie inside a wide gap, and make the real one narrower still.", "The ground state's values with spin–orbit coupling are our DFT code's without it, plus the changes that VASP finds in r²SCAN, since our DFT code can't add it with our PAW files that hold 4f electrons in the core."], "caution": "Some of these results are doubtful; see the notes after them.", "structure": {"cell": {"a": 8.434}, "sites": [["Ba", "8c", 0.25, 0.25, 0.25], ["Dy", "4a", 0, 0, 0], ["Sb", "4b", 0.5, 0.5, 0.5], ["O", "24e", 0.2639, 0, 0]], "relaxed_in": "r²SCAN", "starting_structure": "a measured one from the Crystallography Open Database"}, "values": {"conductivity_W_per_m_K": null}, "ground_state": {"method": "r²SCAN", "program": "our DFT code", "energy_above_hull_meV_per_atom": 0, "magnetic_order_without_4f_moments": "none"}, "notes_on_the_results": {"notes": ["The conductivity isn't settled, since the fitted force constants give imaginary phonons, among them one of 4i cm⁻¹ at Γ, with 100% of its kinetic energy on O, which may be the fit's error or a real instability.", "With the imaginary modes simply left out, phono3py gives 4.5 W/(m K) at 300 K, as a mean over directions. That is by relaxation times and tunnelling, and without four-phonon scattering. It may be far off, and counts as no value. In our test in DFT, five real crystals with modes of up to 110i cm⁻¹ came out at 0.3 to 1.9 times their measured conductivities.", "A separate calculation of its harmonic spectrum, by frozen waves, found no imaginary mode at its own wavevectors."]}, "run_times": {"this_property": ["Drawing of randomly displaced supercells: 1 s on 4 vCPUs (AMD EPYC).", "Our DFT code, r²SCAN single point, 46 runs: from 10 s (40 atoms, 4 k-points) to 25 s (40 atoms, 2×2×2 k-mesh) on 4 vCPUs (AMD EPYC), summing to 14 min.", "Our DFT code, r²SCAN single point, 10 runs (50 atoms): from 5 s (2×2×2 k-mesh) to 14 s (12 k-points) on 16 vCPUs (AMD EPYC), summing to 1.7 min.", "Our DFT code, r²SCAN DFPT permittivity and Born charges with their ground state (10 atoms, 4×4×4 k-mesh, 4×4×4 k-mesh for the field's response in a reduced basis, 8×8×8 k-mesh for the sum of the electric susceptibility): 97 s on 4 vCPUs (AMD EPYC).", "phono3py, harmonic phonons, after a fit of force constants to given forces (10 atoms, 729 q-points): 9 s on 16 vCPUs (AMD EPYC).", "phono3py, phonon Boltzmann transport by relaxation times with three-phonon scattering, after a fit of force constants to given forces (10 atoms, 729 q-points): 28 s on 16 vCPUs (AMD EPYC).", "Together these used 99 vCPU-minutes."]}}